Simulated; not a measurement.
{"material": "amorphous Zr₅₆B₂₅Ir₁₄Si₅", "nominal_atomic_percent": {"B": 25.0, "Ir": 14.0, "Si": 5.0, "Zr": 56.0}, "how_its_cells_were_made": "The learned potential PET-MAD-S 1.6 cooled 6 melts of about 100 atoms (starting temperature 4100 to 4400 K) at 110 to 120 K/ps, with its pressure corrected to DFT's, to 45% of their starting temperature, and then to 300 K in a few ps. VASP, in r²SCAN at one k-point, without spin, then relaxed each glass's atoms and volume at 0 K. So fast a quench leaves more disorder than a real glass has, and the composition may really crystallise or unmix.", "cell": "Number 4 of 6. One cell's values scatter about the glass's.", "atoms_in_the_cell": {"B": 26, "Ir": 14, "Si": 5, "Zr": 57}, "structure": {"method": "A learned potential's quench, relaxed in r²SCAN by VASP.", "cubic_cell_side_angstrom": 12.057, "positions_angstrom": {"B": [[9.55, 2.71, 8.53], [7.76, 1.34, 0.73], [7.7, 0.48, 11.17], [0.97, 0.79, 7.66], [5.51, 11.65, 7.75], [1.56, 1.02, 4.22], [7.92, 3.4, 8.26], [0.56, 9.23, 11.09], [9.37, 7.31, 10.16], [8.86, 10.72, 7.99], [5.44, 7.32, 2.89], [2.03, 4.64, 7.23], [5.0, 10.55, 6.29], [10.56, 3.13, 7.19], [2.16, 6.1, 10.46], [5.23, 9.78, 11.03], [8.94, 2.49, 6.93], [2.26, 9.53, 1.71], [0.73, 9.85, 0.76], [4.96, 9.01, 3.22], [4.42, 3.29, 10.36], [11.43, 10.58, 1.58], [8.16, 8.18, 4.49], [8.39, 9.47, 1.11], [7.91, 6.48, 9.8], [11.84, 8.15, 7.73]], "Ir": [[7.11, 5.46, 7.78], [5.68, 0.72, 5.79], [7.01, 8.74, 2.53], [2.4, 2.63, 7.83], [6.08, 6.36, 0.97], [0.64, 8.05, 5.8], [7.06, 10.46, 6.81], [10.27, 7.43, 4.39], [11.88, 2.02, 0.42], [3.69, 3.01, 2.02], [0.86, 4.81, 9.1], [8.51, 0.52, 2.84], [3.48, 4.75, 9.32], [1.88, 0.36, 9.53]], "Si": [[3.99, 0.65, 1.19], [9.4, 11.96, 9.96], [7.72, 4.01, 3.63], [2.44, 8.25, 10.27], [2.25, 5.19, 2.21]], "Zr": [[4.5, 5.21, 6.82], [2.38, 2.15, 11.36], [8.06, 8.14, 8.05], [4.54, 0.05, 9.95], [0.7, 11.26, 5.53], [10.64, 0.54, 7.62], [7.51, 1.08, 8.42], [11.94, 11.65, 11.16], [6.51, 10.77, 4.11], [5.26, 6.99, 9.71], [5.08, 4.97, 3.4], [3.59, 2.45, 4.84], [9.39, 11.52, 0.54], [0.38, 9.1, 3.2], [0.94, 2.93, 2.78], [10.59, 8.43, 0.55], [3.94, 5.01, 0.07], [4.46, 8.44, 0.82], [1.9, 5.56, 4.98], [11.86, 2.5, 9.35], [4.94, 2.35, 8.15], [7.1, 3.95, 1.02], [2.25, 7.05, 7.87], [11.13, 0.51, 3.55], [3.17, 0.03, 6.83], [3.04, 9.14, 5.79], [9.38, 5.54, 11.81], [6.11, 1.68, 2.91], [1.54, 7.45, 0.62], [6.59, 4.51, 10.2], [8.57, 0.41, 5.53], [1.13, 10.03, 8.49], [10.01, 3.32, 4.89], [11.59, 5.69, 6.67], [5.87, 7.95, 5.38], [9.46, 9.96, 3.18], [9.7, 5.07, 8.82], [3.08, 7.59, 3.28], [2.81, 10.58, 11.63], [9.76, 2.86, 1.82], [3.59, 11.05, 3.46], [7.07, 10.56, 9.76], [4.37, 9.53, 8.51], [10.34, 9.5, 9.47], [8.42, 6.48, 2.55], [11.89, 7.1, 9.9], [5.75, 1.94, 11.64], [6.77, 3.19, 5.97], [8.35, 5.96, 5.6], [10.26, 9.49, 6.25], [7.42, 8.15, 11.52], [0.62, 2.51, 5.99], [6.31, 11.1, 0.84], [9.0, 2.53, 10.89], [11.65, 5.87, 2.75], [0.45, 4.59, 11.91], [1.37, 0.01, 1.81]]}}, "density": {"method": "The volume that VASP's r²SCAN gave after the learned potential's quench.", "known_error": "Against 31 measured amorphous metals it was 3% high on average, and its root-mean-square error in a change was 9%.", "g_per_cm3": 7.87}, "resistivity": {"method": "Calculated by the Kubo–Greenwood formula, in r²SCAN without spin, by our plane-wave PAW DFT code, at 500 eV on a shifted 3×3×3 mesh. The formula's delta function is broadened to a half-width of 0.1 eV at 1/e of its height. The conductivity is averaged over the axes. The structure is VASP's relaxed one, with no thermal motion, so the temperature enters only by the Fermi function. Spin–orbit coupling, localisation beyond the cell, and a real sample's impurities, voids and surfaces are left out.", "known_error": "It narrowly missed our bar on 93 measured amorphous metals with under 40% of Mn, Fe and Co. It was about 10% low on average, and the root-mean-square error of the logarithm was 26% (32% among films), against 53% for one constant. By a split made afterwards, the 71 that are based on transition metals give 21% against 28%, with 83% of clearly different pairs in the right order, where our bar is 85%. All ten that measure over 300 µΩ cm came out at 0.4 to 0.7 of that. Only one of the 93 held nitrogen, and none was a boride or phosphide of an early transition metal.", "at_300_k_microohm_cm": 199.0, "at_other_broadenings_microohm_cm": {"0.05 eV": 213.0, "0.2 eV": 195.0, "0.4 eV": 187.0}, "notes_on_the_results": {"cautions": ["Among the checked alloys that were calculated at 100 to 200 µΩ cm, one constant did as well as this method (22%), so a small difference from another such alloy may not be real."]}}, "density_of_states": {"method": "Our sums over the same levels, in r²SCAN without spin, by our plane-wave PAW DFT code, each broadened by exp(−x²/s²) with s = 0.15 eV, and counting both spins.", "known_error": "It wasn't checked against measurements. A measured Sommerfeld coefficient is larger than the bare one, by the electrons' coupling to vibrations and spins.", "at_the_fermi_level_per_ev_and_atom": 0.63}, "run_times": ["r²SCAN ground state and Kubo–Greenwood sums in our DFT code (102 atoms): 221 s on 16 vCPUs (AMD EPYC)."]}